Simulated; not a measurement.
{"formula": "YCo4In", "space_group": "F-43m", "property": "Bader charges", "method": {"name": "r²SCAN, with Bader's analysis of the density", "program": "our DFT code", "known_error": "In our tests on over 100 crystals, our DFT code's and VASP's mean charges of an element differed by 0.01 e in the median, and by about 0.3 e at most, in perchlorates, where our DFT code's match a calculation with all the electrons."}, "notes": ["A Bader charge is not an oxidation state: in a salt it's usually smaller, and in an alloy it also counts how the atoms share the space.", "Our own script averages the atoms' charges, and gives any maximum of the density on a bond between two like atoms of a non-metal or metalloid to those atoms.", "Electrons between the atoms, as in an electride, count as an atom's unless the density has a maximum there.", "The remaining notes are on the crystal's structure and ground state.", "r²SCAN puts the magnetic metals Cr, Fe and Co too low in energy beside many of their compounds, so one that has been made can seem unstable, most of all where that element is among its competing phases.", "r²SCAN can give a metal moments that are too large, or that the real one lacks, and can choose the wrong order."], "values": {"mean_charges_e": {"Y": 1.54, "Co": -0.4, "In": 0.04}, "mean_basin_volumes_Å3": {"Y": 13.7, "Co": 14.2, "In": 18.7}}, "structure": {"cell": {"a": 7.088}, "sites": [["Y", "4a", 0, 0, 0], ["Co", "16e", 0.6259, 0.6259, 0.6259], ["In", "4c", 0.25, 0.25, 0.25]], "relaxed_in": "r²SCAN", "starting_structure": "a calculated one from the Alexandria database"}, "ground_state": {"method": "r²SCAN", "program": "our DFT code", "energy_above_hull_meV_per_atom": 115, "magnetic_order": "ferromagnetic"}, "run_times": {"this_property": ["Our DFT code, r²SCAN single point with Bader charges (6 atoms, 1,024 k-points, spin-polarised): 94 s on 4 vCPUs (Intel Xeon)."]}}